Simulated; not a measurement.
{"formula": "Y3Ag3HfTe8", "space_group": "R-3m", "property": "band gap under pressure", "method": {"name": "r²SCAN+rVV10, from cells of slightly less and more volume with the shape and atoms relaxed, at 0 K", "program": "dft", "known_error": "In our tests of r²SCAN on nine mostly stiff crystals without moments, the gap's dE/d ln V was on average 1.0 eV from the measured one and its dE/dP 7 meV per GPa, though a soft crystal's error per GPa can be many times that."}, "notes": ["The slopes leave out spin–orbit coupling, which can change them.", "The remaining notes are on the crystal's structure and ground state.", "r²SCAN+rVV10 puts Cu's and Ag's filled d levels too high, so such a compound's gap is typically 0.6 to 1.1 eV too narrow, and can close.", "With spin–orbit coupling a gap in r²SCAN+rVV10 is usually too narrow, so it needn't be nearer the real one than the gap without."], "values": {"gap_slope_with_pressure_meV_per_GPa": -58.2, "gap_slope_with_log_volume_eV": 2.75, "least_direct_gap_slope_with_log_volume_eV": 2.5, "hydrostatic_bulk_modulus_GPa": 47.3}, "structure": {"cell": {"a": 8.614, "c": 21.08}, "sites": [["Ag", "9d", 0.5, 0, 0.5], ["Y", "9e", 0.5, 0, 0], ["Hf", "3a", 0, 0, 0], ["Te", "6c", 0, 0, 0.2477], ["Te", "18h", 0.1591, 0.8409, 0.0815]], "relaxed_in": "r²SCAN+rVV10", "starting_structure": "a calculated one from the Alexandria database"}, "ground_state": {"method": "r²SCAN+rVV10", "program": "dft", "energy_above_hull_meV_per_atom": 71, "band_gap_eV": 0.72, "band_gap_with_spin_orbit_eV": 0.46, "magnetic_order": "none"}, "notes_on_the_results": {"notes": ["With 2% less and more volume (steps of 0.02 in ln V), and the shape and atoms relaxed, the pressure changes by +0.99 and −0.90 GPa, which is a bulk modulus of 47.3 GPa. Each 1% of volume changes a by 0.29% and c by 0.42%.", "The r²SCAN+rVV10 gap changes by −56 meV when squeezed and by +54 meV when stretched, so dE/d ln V is 2.75 eV and dE/dP is −58.2 meV per GPa.", "The least direct gap changes by −50 meV when squeezed and by +50 meV when stretched, so its dE/d ln V is 2.50 eV and its dE/dP is −53.0 meV per GPa."]}, "run_times": {"this_property": ["r²SCAN+rVV10 relaxation in a fixed cell, 5 runs (15 atoms, 108 k-points): from 8 s to 24 s (both of those: 3 steps) on 16 vCPUs, summing to 81 s.", "r²SCAN+rVV10 single point with band energies, 3 runs (15 atoms, 4×4×4 k-mesh, bands at 25 k-points): 6 to 12 s each on 16 vCPUs, summing to 27 s.", "Together these used 29 vCPU-minutes."]}}